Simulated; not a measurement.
{"material": "amorphous Al₁O₁.₂₉N₀.₁₄ on monolayer MoTe₂", "family": "amorphous insulators on monolayer channels", "design": {"channel": "MoTe2", "host": "Al", "guest": null, "share": 0.5, "nitrogen": 0.1}, "what": "one periodic stack of amorphous Al₁O₁.₂₉N₀.₁₄ and monolayer MoTe₂, with two interfaces", "formula": "Al71Mo12H8N11O94Te24", "method": "A stack is periodic, with one perfect trigonal prismatic sheet of 12 formula units between the two faces of a film of the insulator. The film was melted and quenched alone by the learned potential PET-MAD, with every mass set to 25 u, and four hydrogens on each face, which extra anions balance (two H₂O in an oxide). Restraints kept it within 21 Å, the anions apart, and each hydrogen on an anion near its face. That potential, with D3's dispersion, laid the sheet on the film and set the stack's height. Then r²SCAN+rVV10 relaxed its atoms for up to about eight steps at Γ, and r²SCAN at one other k-point lined up the sheet and the film's middle by the potentials at their atoms. The insulator's edges are medians over 6 cells of the glass alone, which PET-MAD quenched and r²SCAN relaxed. They are from PBE0 with 1/ε∞ of exact exchange, in one snapshot of PET-MAD's zero-point and 300 K vibrations. The sheet is cut from the 2H crystal, as r²SCAN+rVV10 relaxes that. Its edges are the free sheet's in HSE06, each moved as spin–orbit coupling moves r²SCAN's. The code is our DFT code, but for the crystal, the spin–orbit shifts and the glass's ε∞, which are VASP's.", "check_against_measurements": {"summary": "This method failed its check, against 20 barriers for holes by photoemission on MoS₂ and WS₂ of one or more layers. A change of insulator was 1.31 eV off (root mean square), where 0.5 was allowed and predicting no change gives 1.28. The values were 1.0 eV off, and the worst, one each of TiO₂ and ZnO, 2.5 eV. Three changes of channel on silica were 0.95 eV off, against 0.57. Six conduction edges by internal photoemission were from 0.4 eV too low to 1.4 eV too high. These figures are from before hydrogen was tethered to the anions in the melt. The channel's gap, which the barrier for electrons subtracts, is unchecked, as are the density, the permittivity and the bonds.", "properties": {}}, "caveats": ["The barriers rest on the dipoles of the film's faces, which the potential and the assumed amount of hydrogen set, and the standard errors leave that out. The potential feels no long-range field, and nothing keeps a film unpolarised. So a stack's barriers are for the film's middle, between faces whose own can differ by 2 eV. An insulator that is grown on a sheet may meet it quite differently, and its screening of the sheet's gap isn't included.", "A stack has a gap if r²SCAN gives it over 0.3 eV at its one k-point. The others are averaged in, and the mean is unsound if they are the majority.", "By our own rule, a cell is partly crystallised if its cations' strongest Bragg peak is over half a perfect crystal's. Glassy ones have 0.15 to 0.4 of it, and some lie between.", "The hybrid's gaps of these glasses can miss those of real films by about 2 eV either way. Silica's is 9.9 eV against a measured 8.9 (Afanas'ev and Stesmans, 2000).", "The quick quench leaves defects in some films, such as molecules of water, or silicon with under four anions."], "this_stack": {"electron_barrier_ev": 1.776, "hole_barrier_ev": 3.331, "r2scan_gap_at_one_k_point_ev": 1.527}, "mean_of_all_stacks": {"electron_barrier_ev": 1.384, "hole_barrier_ev": 3.723, "percent_with_a_gap": 100.0}, "partly_crystallised": false, "strongest_bragg_peak_of_the_cations": 0.173, "closest_pair_across_without_hydrogen": {"atoms": "Te–O", "angstrom": 3.16}, "hydrogens_on_no_anion": 0, "quench_ps": 14.1, "structure_from_learned_potential": {"lattice_angstrom": [[12.271, 0.0, 0.0], [-6.135, 10.627, 0.0], [0.0, 0.0, 26.126]], "sites_fractional": [["Mo", 0.167, 0.6732, 0.0656], ["Te", 0.8338, 0.3416, 0.996], ["Te", 0.8318, 0.3367, 0.1337], ["Mo", 0.3329, 0.0067, 0.0641], ["Te", 0.9981, 0.6715, 0.9988], ["Te", 0.9999, 0.6734, 0.1344], ["Mo", 0.1655, 0.1724, 0.0644], ["Te", 0.8339, 0.8381, 0.9952], ["Te", 0.8323, 0.8417, 0.1336], ["Mo", 0.3323, 0.5055, 0.0648], ["Te", 0.0005, 0.1739, 0.9947], ["Te", 0.9978, 0.1713, 0.1325], ["Mo", 0.498, 0.8395, 0.0629], ["Te", 0.1662, 0.5069, 0.9959], ["Te", 0.1659, 0.5052, 0.1338], ["Mo", 0.4997, 0.3397, 0.0648], ["Te", 0.1642, 0.0044, 0.9957], ["Te", 0.1675, 0.0074, 0.1334], ["Mo", 0.6678, 0.6737, 0.0652], ["Te", 0.3325, 0.3387, 0.9958], ["Te", 0.3322, 0.3388, 0.1331], ["Mo", 0.8336, 0.0059, 0.0628], ["Te", 0.5004, 0.6711, 0.9963], ["Te", 0.4996, 0.6748, 0.1327], ["Mo", 0.666, 0.174, 0.0632], ["Te", 0.3298, 0.8391, 0.9947], ["Te", 0.3349, 0.8415, 0.133], ["Mo", 0.8318, 0.505, 0.0665], ["Te", 0.4986, 0.1735, 0.9952], ["Te", 0.5002, 0.1727, 0.133], ["Mo", 0.9988, 0.8402, 0.0658], ["Te", 0.6677, 0.5064, 0.9967], ["Te", 0.665, 0.5063, 0.1344], ["Mo", 0.9995, 0.3395, 0.0645], ["Te", 0.6663, 0.0065, 0.9942], ["Te", 0.6656, 0.0061, 0.1296], ["Al", 0.7715, 0.7861, 0.4056], ["O", 0.0769, 0.447, 0.6659], ["Al", 0.8436, 0.6131, 0.7501], ["O", 0.8123, 0.2956, 0.7604], ["Al", 0.6916, 0.9429, 0.5641], ["O", 0.1544, 0.5893, 0.843], ["Al", 0.0052, 0.415, 0.4514], ["N", 0.0486, 0.4112, 0.374], ["O", 0.0969, 0.9845, 0.3779], ["O", 0.3939, 0.6248, 0.5145], ["O", 0.0233, 0.7091, 0.888], ["O", 0.745, 0.1011, 0.4419], ["Al", 0.62, 0.8944, 0.2864], ["O", 0.8014, 0.6759, 0.637], ["O", 0.6868, 0.5453, 0.3135], ["N", 0.2462, 0.442, 0.8297], ["Al", 0.4161, 0.4888, 0.5122], ["Al", 0.058, 0.1372, 0.7257], ["Al", 0.2389, 0.9585, 0.7657], ["O", 0.711, 0.9726, 0.3421], ["N", 0.4706, 0.8038, 0.6782], ["O", 0.9171, 0.9226, 0.2949], ["Al", 0.939, 0.3215, 0.7099], ["O", 0.8501, 0.7547, 0.767], ["O", 0.3459, 0.9192, 0.6055], ["Al", 0.7937, 0.5281, 0.6538], ["O", 0.6776, 0.7964, 0.5912], ["O", 0.1913, 0.2528, 0.7708], ["O", 0.7186, 0.9159, 0.808], ["Al", 0.3109, 0.2127, 0.7404], ["O", 0.3471, 0.9568, 0.3227], ["O", 0.9026, 0.8493, 0.5642], ["O", 0.7443, 0.62, 0.5395], ["Al", 0.3854, 0.7863, 0.6176], ["Al", 0.067, 0.6794, 0.3586], ["O", 0.0707, 0.6868, 0.4233], ["O", 0.2304, 0.7224, 0.5075], ["Al", 0.8686, 0.0011, 0.3341], ["Al", 0.4711, 0.6656, 0.7145], ["Al", 0.6414, 0.9409, 0.6803], ["Al", 0.4957, 0.7851, 0.5045], ["O", 0.4687, 0.7028, 0.8667], ["O", 0.4959, 0.864, 0.5654], ["Al", 0.7785, 0.1204, 0.3763], ["Al", 0.0736, 0.6687, 0.4871], ["Al", 0.3309, 0.4544, 0.312], ["Al", 0.0851, 0.7425, 0.6856], ["Al", 0.239, 0.9697, 0.3632], ["O", 0.4652, 0.8741, 0.4599], ["O", 0.4791, 0.5007, 0.2842], ["N", 0.9471, 0.9999, 0.7671], ["Al", 0.8078, 0.3947, 0.8081], ["O", 0.9757, 0.2046, 0.7029], ["O", 0.3404, 0.1829, 0.476], ["O", 0.0626, 0.0337, 0.4885], ["O", 0.0982, 0.8599, 0.7295], ["O", 0.6641, 0.0653, 0.5292], ["O", 0.6974, 0.0084, 0.2411], ["O", 0.8581, 0.7338, 0.3669], ["O", 0.8788, 0.9542, 0.3986], ["O", 0.7287, 0.8553, 0.69], ["Al", 0.9928, 0.009, 0.5512], ["Al", 0.1689, 0.5424, 0.7168], ["N", 0.1445, 0.2272, 0.4169], ["O", 0.267, 0.3763, 0.6258], ["Al", 0.6083, 0.2306, 0.3552], ["O", 0.2271, 0.5026, 0.2843], ["Al", 0.0865, 0.2818, 0.3625], ["N", 0.3432, 0.5406, 0.371], ["Al", 0.8896, 0.3887, 0.3624], ["Al", 0.5841, 0.0447, 0.4648], ["Al", 0.8445, 0.6621, 0.4848], ["O", 0.4115, 0.2875, 0.6323], ["O", 0.5192, 0.5341, 0.4622], ["O", 0.7571, 0.2351, 0.3441], ["Al", 0.8365, 0.1617, 0.5091], ["O", 0.9984, 0.2311, 0.8318], ["O", 0.907, 0.5662, 0.7986], ["Al", 0.6363, 0.4575, 0.553], ["O", 0.3096, 0.5237, 0.7192], ["Al", 0.0419, 0.0516, 0.4237], ["O", 0.62, 0.6821, 0.3752], ["O", 0.3341, 0.1399, 0.3759], ["O", 0.6602, 0.3784, 0.8077], ["O", 0.9284, 0.4178, 0.8546], ["O", 0.9003, 0.9966, 0.8832], ["O", 0.2923, 0.9463, 0.4254], ["O", 0.868, 0.0487, 0.5439], ["O", 0.9797, 0.5065, 0.5005], ["N", 0.3977, 0.7261, 0.7802], ["O", 0.9821, 0.267, 0.4787], ["Al", 0.5842, 0.3751, 0.7511], ["O", 0.9824, 0.7166, 0.52], ["Al", 0.7378, 0.1881, 0.6111], ["O", 0.529, 0.5942, 0.6631], ["Al", 0.4368, 0.4477, 0.6272], ["O", 0.0803, 0.7966, 0.6216], ["O", 0.7071, 0.507, 0.7165], ["O", 0.4539, 0.0416, 0.5043], ["Al", 0.6891, 0.7248, 0.6468], ["O", 0.4452, 0.3924, 0.3719], ["O", 0.6564, 0.841, 0.5044], ["N", 0.5376, 0.2562, 0.2998], ["O", 0.4293, 0.3765, 0.7518], ["Al", 0.3983, 0.1145, 0.435], ["Al", 0.5392, 0.3978, 0.3169], ["Al", 0.2182, 0.0772, 0.5128], ["N", 0.1651, 0.0731, 0.5806], ["O", 0.3121, 0.1168, 0.7894], ["Al", 0.238, 0.0713, 0.8519], ["O", 0.0994, 0.454, 0.5639], ["O", 0.9358, 0.6132, 0.6968], ["O", 0.3314, 0.0444, 0.8932], ["O", 0.463, 0.804, 0.2942], ["Al", 0.9241, 0.7149, 0.586], ["O", 0.8006, 0.5617, 0.4345], ["O", 0.9319, 0.1602, 0.348], ["O", 0.2174, 0.2919, 0.3237], ["O", 0.656, 0.414, 0.6169], ["Al", 0.309, 0.6164, 0.8334], ["O", 0.8061, 0.7753, 0.4684], ["O", 0.9174, 0.5408, 0.3424], ["Al", 0.8866, 0.0497, 0.8234], ["Al", 0.2038, 0.9292, 0.5898], ["Al", 0.2048, 0.5425, 0.3541], ["Al", 0.3082, 0.4189, 0.7675], ["O", 0.1709, 0.4848, 0.4662], ["Al", 0.9476, 0.4455, 0.5642], ["O", 0.702, 0.0279, 0.6221], ["O", 0.6747, 0.7807, 0.2729], ["Al", 0.3676, 0.8117, 0.7307], ["Al", 0.0026, 0.8883, 0.7755], ["Al", 0.158, 0.2655, 0.8379], ["Al", 0.319, 0.8863, 0.4827], ["Al", 0.7259, 0.3979, 0.4468], ["Al", 0.1852, 0.4624, 0.6189], ["Al", 0.3433, 0.8194, 0.3167], ["Al", 0.1515, 0.327, 0.4728], ["O", 0.6567, 0.3715, 0.5055], ["O", 0.1259, 0.9236, 0.8207], ["O", 0.5759, 0.1588, 0.6055], ["O", 0.0548, 0.4377, 0.7592], ["O", 0.2084, 0.6834, 0.3392], ["O", 0.0981, 0.8181, 0.3276], ["Al", 0.29, 0.2548, 0.38], ["O", 0.6476, 0.0461, 0.724], ["O", 0.2035, 0.7004, 0.7044], ["O", 0.9005, 0.5433, 0.5985], ["N", 0.5526, 0.2407, 0.7109], ["Al", 0.231, 0.5774, 0.5256], ["O", 0.2666, 0.3604, 0.5166], ["O", 0.5983, 0.7066, 0.7614], ["Al", 0.0122, 0.5908, 0.8503], ["O", 0.1801, 0.1634, 0.8741], ["Al", 0.6762, 0.1986, 0.7213], ["Al", 0.5568, 0.7859, 0.8086], ["Al", 0.4747, 0.5435, 0.4017], ["O", 0.3559, 0.9379, 0.7465], ["Al", 0.7444, 0.7723, 0.533], ["O", 0.2879, 0.627, 0.6018], ["O", 0.7973, 0.2769, 0.6671], ["Al", 0.0596, 0.4072, 0.8251], ["Al", 0.7696, 0.8462, 0.7558], ["Al", 0.5421, 0.2635, 0.6438], ["Al", 0.4954, 0.0197, 0.5674], ["Al", 0.6156, 0.6392, 0.3083], ["O", 0.8472, 0.3651, 0.429], ["Al", 0.7888, 0.5607, 0.3653], ["O", 0.5028, 0.4793, 0.5649], ["O", 0.553, 0.143, 0.4158], ["O", 0.8435, 0.2776, 0.5607], ["O", 0.6727, 0.3862, 0.3808], ["N", 0.1911, 0.1346, 0.6921], ["Al", 0.2397, 0.2018, 0.6298], ["O", 0.2191, 0.9307, 0.5221], ["Al", 0.9864, 0.8634, 0.3368], ["H", 0.1701, 0.4668, 0.2559], ["H", 0.6952, 0.0856, 0.2423], ["H", 0.7684, 0.826, 0.2695], ["H", 0.4672, 0.1831, 0.2808], ["H", 0.4941, 0.6841, 0.8991], ["H", 0.4106, 0.0584, 0.8805], ["H", 0.9853, 0.0446, 0.8959], ["H", 0.0625, 0.7916, 0.8725]]}, "structure_after_r2scan": {"lattice_angstrom": [[12.271, 0.0, 0.0], [-6.135, 10.627, 0.0], [0.0, 0.0, 26.126]], "sites_fractional": [["Mo", 0.1252, 0.6233, 0.078], ["Te", 0.7907, 0.289, 0.0092], ["Te", 0.7908, 0.2864, 0.1483], ["Mo", 0.29, 0.9536, 0.0774], ["Te", 0.9548, 0.6189, 0.0103], ["Te", 0.9581, 0.6227, 0.1472], ["Mo", 0.1267, 0.1228, 0.0776], ["Te", 0.7918, 0.7887, 0.0082], ["Te", 0.7925, 0.7898, 0.147], ["Mo", 0.2908, 0.453, 0.0777], ["Te", 0.9583, 0.1224, 0.0093], ["Te", 0.9587, 0.1213, 0.1462], ["Mo", 0.4541, 0.7879, 0.077], ["Te", 0.1237, 0.4549, 0.0091], ["Te", 0.1241, 0.4549, 0.1459], ["Mo", 0.4571, 0.2903, 0.0788], ["Te", 0.1239, 0.9547, 0.0082], ["Te", 0.1251, 0.9555, 0.1467], ["Mo", 0.6268, 0.6234, 0.0782], ["Te", 0.2923, 0.2884, 0.0083], ["Te", 0.2904, 0.2885, 0.1477], ["Mo", 0.7907, 0.9539, 0.0777], ["Te", 0.4583, 0.6213, 0.0094], ["Te", 0.4572, 0.6223, 0.1459], ["Mo", 0.6257, 0.1227, 0.0783], ["Te", 0.2887, 0.7881, 0.0075], ["Te", 0.2906, 0.789, 0.1471], ["Mo", 0.7896, 0.4526, 0.0797], ["Te", 0.459, 0.1237, 0.0102], ["Te", 0.4568, 0.1211, 0.1466], ["Mo", 0.9573, 0.7891, 0.0779], ["Te", 0.6255, 0.4553, 0.01], ["Te", 0.624, 0.4561, 0.1481], ["Mo", 0.9562, 0.2881, 0.0781], ["Te", 0.6241, 0.9555, 0.0088], ["Te", 0.6212, 0.952, 0.1454], ["Al", 0.7773, 0.8023, 0.4001], ["O", 0.0858, 0.4571, 0.6637], ["Al", 0.8554, 0.6232, 0.7481], ["O", 0.8234, 0.3104, 0.7575], ["Al", 0.6996, 0.954, 0.5624], ["O", 0.1646, 0.5994, 0.8417], ["Al", 0.0142, 0.4267, 0.4463], ["N", 0.0573, 0.4229, 0.3681], ["O", 0.1032, 0.9941, 0.3758], ["O", 0.3984, 0.6335, 0.5136], ["O", 0.0272, 0.7037, 0.8953], ["O", 0.7522, 0.1123, 0.4415], ["Al", 0.6282, 0.9054, 0.2853], ["O", 0.8117, 0.6875, 0.6335], ["O", 0.6929, 0.5535, 0.311], ["N", 0.2538, 0.4499, 0.8275], ["Al", 0.4216, 0.4976, 0.5091], ["Al", 0.0664, 0.1469, 0.7235], ["Al", 0.2482, 0.962, 0.7682], ["O", 0.7036, 0.9757, 0.3443], ["N", 0.4818, 0.8154, 0.6778], ["O", 0.9257, 0.9331, 0.289], ["Al", 0.9493, 0.333, 0.7074], ["O", 0.8605, 0.7646, 0.7642], ["O", 0.3543, 0.9317, 0.604], ["Al", 0.8047, 0.5409, 0.6508], ["O", 0.6892, 0.8091, 0.589], ["O", 0.1994, 0.2612, 0.7689], ["O", 0.7278, 0.9229, 0.8066], ["Al", 0.3161, 0.2188, 0.7387], ["O", 0.3489, 0.9682, 0.3184], ["O", 0.9122, 0.86, 0.5597], ["O", 0.7518, 0.6324, 0.5353], ["Al", 0.3945, 0.7985, 0.6174], ["Al", 0.0736, 0.6882, 0.3521], ["O", 0.0842, 0.6881, 0.4169], ["O", 0.2354, 0.7314, 0.5038], ["Al", 0.8653, 0.017, 0.3177], ["Al", 0.4811, 0.6748, 0.7131], ["Al", 0.6518, 0.9526, 0.6793], ["Al", 0.5009, 0.7939, 0.5035], ["O", 0.4774, 0.7086, 0.8661], ["O", 0.5028, 0.8737, 0.5643], ["Al", 0.7843, 0.1257, 0.3759], ["Al", 0.0793, 0.6777, 0.4814], ["Al", 0.3373, 0.4613, 0.306], ["Al", 0.0957, 0.7542, 0.6832], ["Al", 0.2424, 0.9782, 0.3606], ["O", 0.4717, 0.8834, 0.4588], ["O", 0.4856, 0.5043, 0.2793], ["N", 0.9566, 0.0092, 0.7655], ["Al", 0.8197, 0.4075, 0.8062], ["O", 0.9841, 0.2146, 0.7012], ["O", 0.3482, 0.1923, 0.4731], ["O", 0.0682, 0.0448, 0.4843], ["O", 0.1114, 0.8707, 0.7283], ["O", 0.6712, 0.076, 0.5282], ["O", 0.7695, 0.0265, 0.2547], ["O", 0.863, 0.7445, 0.3636], ["O", 0.8844, 0.9675, 0.3899], ["O", 0.7388, 0.8663, 0.6883], ["Al", 0.0009, 0.0203, 0.5477], ["Al", 0.1785, 0.5524, 0.7146], ["N", 0.149, 0.2372, 0.4122], ["O", 0.2767, 0.3892, 0.622], ["Al", 0.6155, 0.2388, 0.3526], ["O", 0.233, 0.5082, 0.2777], ["Al", 0.0902, 0.2901, 0.3572], ["N", 0.3532, 0.5566, 0.3628], ["Al", 0.8965, 0.3971, 0.3576], ["Al", 0.5903, 0.0542, 0.4634], ["Al", 0.8501, 0.676, 0.48], ["O", 0.4209, 0.2993, 0.6292], ["O", 0.5205, 0.5447, 0.4579], ["O", 0.763, 0.2412, 0.342], ["Al", 0.8442, 0.1725, 0.5065], ["O", 0.0066, 0.2398, 0.8297], ["O", 0.9201, 0.5801, 0.7978], ["Al", 0.646, 0.47, 0.5498], ["O", 0.3187, 0.532, 0.7172], ["Al", 0.0428, 0.0611, 0.4189], ["O", 0.6252, 0.6922, 0.3706], ["O", 0.3398, 0.1498, 0.3726], ["O", 0.6719, 0.3919, 0.8055], ["O", 0.9377, 0.4266, 0.8526], ["O", 0.9054, 0.0041, 0.882], ["O", 0.2986, 0.9561, 0.4227], ["O", 0.8757, 0.0596, 0.5415], ["O", 0.9889, 0.5161, 0.4965], ["N", 0.4089, 0.7311, 0.7787], ["O", 0.9886, 0.2778, 0.4751], ["Al", 0.5942, 0.3857, 0.7488], ["O", 0.9889, 0.7268, 0.5142], ["Al", 0.747, 0.1991, 0.6083], ["O", 0.5393, 0.6052, 0.6604], ["Al", 0.4463, 0.4594, 0.624], ["O", 0.0886, 0.8078, 0.6189], ["O", 0.7186, 0.5184, 0.7141], ["O", 0.4617, 0.0517, 0.5026], ["Al", 0.6996, 0.7363, 0.6445], ["O", 0.4492, 0.4026, 0.3682], ["O", 0.662, 0.8518, 0.5028], ["N", 0.5456, 0.2644, 0.2966], ["O", 0.4372, 0.3835, 0.7505], ["Al", 0.4043, 0.1245, 0.4312], ["Al", 0.5464, 0.405, 0.3145], ["Al", 0.224, 0.0873, 0.509], ["N", 0.1725, 0.0844, 0.5773], ["O", 0.3141, 0.1218, 0.788], ["Al", 0.2409, 0.0756, 0.8517], ["O", 0.1101, 0.4691, 0.5609], ["O", 0.9465, 0.624, 0.6942], ["O", 0.3241, 0.031, 0.8907], ["O", 0.4713, 0.8342, 0.2796], ["Al", 0.9337, 0.7263, 0.5816], ["O", 0.8113, 0.5731, 0.4308], ["O", 0.9343, 0.1704, 0.3426], ["O", 0.2228, 0.3002, 0.3194], ["O", 0.6661, 0.4272, 0.6139], ["Al", 0.3184, 0.624, 0.8325], ["O", 0.81, 0.7879, 0.4635], ["O", 0.9225, 0.5492, 0.3375], ["Al", 0.8959, 0.058, 0.8221], ["Al", 0.2123, 0.9416, 0.5872], ["Al", 0.2126, 0.5545, 0.3456], ["Al", 0.3169, 0.4269, 0.7657], ["O", 0.1788, 0.4926, 0.4613], ["Al", 0.9567, 0.4571, 0.5604], ["O", 0.7094, 0.0385, 0.6205], ["O", 0.6741, 0.7862, 0.2703], ["Al", 0.3787, 0.8205, 0.7309], ["Al", 0.0127, 0.8977, 0.7735], ["Al", 0.1661, 0.274, 0.8361], ["Al", 0.3265, 0.8971, 0.4802], ["Al", 0.7359, 0.4093, 0.4433], ["Al", 0.1954, 0.4768, 0.6161], ["Al", 0.3455, 0.8335, 0.306], ["Al", 0.1565, 0.3336, 0.469], ["O", 0.6669, 0.3843, 0.5021], ["O", 0.1304, 0.9272, 0.8206], ["O", 0.5855, 0.171, 0.6032], ["O", 0.0649, 0.4478, 0.757], ["O", 0.2134, 0.6937, 0.3278], ["O", 0.1009, 0.8285, 0.3246], ["Al", 0.2942, 0.2635, 0.3757], ["O", 0.6603, 0.0594, 0.7227], ["O", 0.2138, 0.7113, 0.703], ["O", 0.9103, 0.5561, 0.5945], ["N", 0.5642, 0.2528, 0.7082], ["Al", 0.2351, 0.5856, 0.5195], ["O", 0.2721, 0.3685, 0.5129], ["O", 0.6094, 0.7149, 0.7595], ["Al", 0.0221, 0.5994, 0.8509], ["O", 0.1899, 0.174, 0.8726], ["Al", 0.6877, 0.2111, 0.7187], ["Al", 0.5673, 0.7916, 0.8079], ["Al", 0.4788, 0.5556, 0.3971], ["O", 0.368, 0.9444, 0.7504], ["Al", 0.7527, 0.7854, 0.5297], ["O", 0.2979, 0.6402, 0.6031], ["O", 0.8082, 0.2878, 0.6644], ["Al", 0.0691, 0.4167, 0.8231], ["Al", 0.7794, 0.8557, 0.7541], ["Al", 0.5523, 0.2762, 0.6412], ["Al", 0.5048, 0.031, 0.5656], ["Al", 0.6192, 0.6438, 0.3044], ["O", 0.8568, 0.377, 0.4243], ["Al", 0.7968, 0.5722, 0.3618], ["O", 0.511, 0.4898, 0.5613], ["O", 0.5585, 0.15, 0.413], ["O", 0.8532, 0.2887, 0.558], ["O", 0.6782, 0.3948, 0.378], ["N", 0.1989, 0.1464, 0.6888], ["Al", 0.2483, 0.2141, 0.6266], ["O", 0.2264, 0.9414, 0.5197], ["Al", 0.9902, 0.8768, 0.3338], ["H", 0.1796, 0.4789, 0.2479], ["H", 0.7724, 0.1057, 0.2481], ["H", 0.7645, 0.8265, 0.2612], ["H", 0.4757, 0.1918, 0.2772], ["H", 0.5019, 0.6894, 0.8985], ["H", 0.4093, 0.0874, 0.9003], ["H", 0.9854, 0.0542, 0.8986], ["H", 0.0647, 0.7899, 0.8842]]}, "definitions": "The barrier for holes is the channel's valence edge less the insulator's, and that for electrons is the insulator's conduction edge less the channel's. By our own rule, the glass's valence edge passes over one filled level for every 20 anions, which in oxides usually puts it 0.2 to 0.7 eV under the highest, and with nitrogen can put it further. Its conduction edge passes over up to as many empty levels that are spread over fewer than ten atoms.", "run_times": ["r²SCAN and HSE06 on the channel in our DFT code, 2 runs (3 to 12 atoms): 17 to 235 s each on 16 vCPUs (AMD EPYC, Intel Xeon).", "melt, quench and vibrations of the glass with PET-MAD, 6 runs (124 atoms): 1,336 to 3,092 s each on 4 vCPUs (AMD EPYC, Intel Xeon).", "r²SCAN relaxation of the glass in our DFT code, 6 runs (124 atoms): 96 to 401 s each on 16 vCPUs (AMD EPYC, Intel Xeon).", "levels of the glass in our DFT code, once with HSE06 and twice with dielectric-dependent PBE0, 6 runs (124 atoms): 102 to 258 s each on 16 vCPUs (AMD EPYC, Intel Xeon).", "melt and quench of the film with PET-MAD, 16 runs (184 atoms): 1,417 to 3,741 s each on 4 vCPUs (AMD EPYC, Intel Xeon).", "relaxation of the sheet on the film with PET-MAD and D3, 16 runs (220 atoms): 373 to 1,086 s each on 4 vCPUs (AMD EPYC, Intel Xeon).", "r²SCAN+rVV10 relaxation of the stack in our DFT code, 16 runs (220 atoms): 95 to 338 s each on 16 vCPUs (AMD EPYC, Intel Xeon)."]}